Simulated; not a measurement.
{"formula": "Ni5O8", "space_group": "Imm2", "property": "effective masses", "method": {"name": "r²SCAN+U without spin–orbit coupling or phonons, as the bare bands' conductivity masses, averaged over each edge's carriers at 300 K", "program": "The DFT code and BoltzTraP2 26.3.1"}, "notes": ["A carrier's mass is the harmonic mean over directions.", "The distance to the next band is the least at one k-point, among the states within 0.1 eV of the edge.", "A density-of-states mass is that of one band with both spins which would hold as many carriers.", "The moments are held in their order, which a real crystal may have lost at 300 K. Another order, even of nearly the same energy, can halve or double a heavy mass.", "These masses can depend strongly on the U, and with the same U two codes differed by a quarter in one of our tests. Real carriers in such a crystal may hop as small polarons, which are left out.", "Coordinates of k are in the reciprocal axes of the conventional cell.", "The remaining notes are on the crystal's structure and ground state.", "In our tests on oxides of divalent Mn or Ni, the gap in r²SCAN with a U was mostly too narrow, by up to 1.8 eV.", "r²SCAN+U can choose the wrong magnetic order, or give one to a crystal that really has none.", "With a U, an order of the d orbitals can distort a crystal far more than it really does."], "caution": "Some of these results are doubtful; see the notes after them.", "structure": {"cell": {"a": 5.572, "b": 5.715, "c": 8.225}, "sites": [["Ni", "2a", 0, 0, 0], ["Ni", "4c", 0.2448, 0, 0.3738], ["Ni", "4d", 0, 0.2475, 0.6196], ["O", "4c", 0.2205, 0, 0.597], ["O", "4c", 0.2747, 0, 0.1435], ["O", "4d", 0, 0.2144, 0.3714], ["O", "4d", 0, 0.2824, 0.873]], "relaxed_in": "r²SCAN+U (U = 2.4 eV on Ni)", "starting_structure": "a guess, made by putting other elements into another crystal's structure, and relaxing or resizing it with learned potentials"}, "values": {"electron_mass_mₑ": 3.3, "electron_masses_by_direction_mₑ": {"along b": 1.3, "along c": 14, "along a": 30}, "electron_density_of_states_mass_mₑ": 7.7, "effective_density_of_conduction_states_at_300_K_per_cm3": 5.3e+20, "conduction_bottom_at": "zone-boundary point k = (0, 0.5, 0.5)", "distance_to_the_next_conduction_band_of_its_spin_eV": 0.23, "distance_to_the_conduction_bottom_of_the_other_spin_eV": 0.24, "hole_mass_mₑ": 2.0, "hole_masses_by_direction_mₑ": {"along c": 1.7, "along b": 2.1, "along a": 2.3}, "hole_density_of_states_mass_mₑ": 1.2, "effective_density_of_valence_states_at_300_K_per_cm3": 3.5e+19, "valence_top_at": "Γ", "distance_to_the_next_valence_band_of_its_spin_eV": 0.15, "distance_to_the_valence_top_of_the_other_spin_eV": 1.1}, "ground_state": {"method": "r²SCAN+U", "program": "dft", "energy_above_hull_meV_per_atom": 114, "magnetic_order": "ferrimagnetic"}, "notes_on_the_results": {"notes": ["HSE06 puts the conduction bottom at zone-boundary point k = (0.5, 0.5, 0), so the electrons' masses may differ from these.", "The gap of these bands, 0.19 eV, is well under HSE06's, 1.49, but HSE06 can overstate the gaps of such compounds, so either may be the nearer.", "The real crystal may be a metal, without these band edges.", "The remaining notes are on the crystal's structure and ground state.", "The crystal's relaxation began in space group F-43m with 13 atoms in the primitive cell, and didn't keep that symmetry.", "Another structure of this formula, one built by analogy with a form of Mn₅O₈, in space group C2/m, lies 31 meV per atom below the crystal."], "on_the_method": {"known_error": "We have no test on magnets or on bands as narrow as its electrons', whose masses depend strongly on the functional and the U, and whose real carriers often hop as small polarons."}}, "run_times": {"this_property": ["r²SCAN+U single point with band energies, 6 runs (13 atoms, 320 k-points, spin-polarised): from 14 s (bands at 1 k-point) to 1.9 min (bands at 320 k-points) on 16 vCPUs, summing to 4.4 min.", "BoltzTraP2, band interpolation and Boltzmann transport (13 atoms, 7 bands, 574 irreducible k-points): 8 s on 4 vCPUs (AMD EPYC).", "Together these used 71 vCPU-minutes."]}}